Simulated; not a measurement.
{"formula": "CuAmOSe", "space_group": "P4/nmm", "property": "optical response and colour of a metal", "method": {"name": "r²SCAN", "program": "dft", "known_error": "In our tests on 21 metals, its reflectance near 633 nm missed the measured one by 4 percentage points in the median, but by 19 to 28 in copper, TiN and AuAl₂, and in an earlier test by 38 in VN."}, "notes": ["The spectrum is that of independent particles, without local fields or spin–orbit coupling. The free electrons' damping isn't calculated, but taken as 0.1 eV. The transitions between bands are smeared by 0.1 eV, and their lifetimes, which would smooth peaks and dips, are left out.", "A reflectance is a flat surface's at normal incidence, and the colour is that of its mirror reflection in daylight. They and ε are means over polarisations. The film is free-standing and has that mean ε, and the sunlight is AM1.5G. The sphere is far smaller than the wavelength, and a value for a range is a mean over photon energy.", "r²SCAN puts the filled d bands of Cu too high, so any transitions from them begin too low, in a true metal by some tenths of an eV. These are the figures of the magnetic order that is given, and can change much with that order. The plasma energy and colour can be far off if the moments are false. Correlation, which makes the electrons of a narrow f band heavier, is left out, so the real plasma energies are probably lower. r²SCAN misplaces the f levels of Am, so the transitions from or to them are unreliable.", "The lowest plasmon is taken as the first energy at which ε₁ rises through zero with an ε₂ under 2, or under 5 if that zero is sharp. The strongest peak of energy loss can lie far higher. Over 8 eV ε₁ often grazes zero, so the plasmon can be many eV wide, and another zero could have counted. Its energy hasn't been tested against measurement.", "The remaining notes are on the crystal's structure and ground state.", "Nearly all the compounds of Am from which the hull is built are copies of like elements' compounds, so a missing competing phase is likelier than usual.", "A partly filled 5f shell has several states in r²SCAN, and a calculation can end in one that is up to 0.1 eV per atom above the lowest, with another gap and another ranking of the magnetic orders. In our tests against measurement, r²SCAN bound trivalent americium too weakly, by about 0.8 eV for each Am atom, and tetravalent by 0.4. So it can make americium divalent where it really isn't.", "The ground state's moments on americium are the spins alone, without the orbital moments that spin–orbit coupling brings. In trivalent americium, the usual kind, the orbital moment cancels the spin, so americium may really have no moment.", "r²SCAN puts the filled 5f levels of americium too high and the empty ones too low, which can close a gap, and then makes its magnetic order unreliable.", "r²SCAN can give a metal moments that are too large, or that the real one lacks, and can choose the wrong order."], "caution": "The crystal's structure or ground state is in some doubt; see the notes after the results.", "structure": {"origin_choice": 2, "cell": {"a": 3.941, "c": 8.849}, "sites": [["Cu", "2a", 0.75, 0.25, 0], ["Am", "2c", 0.25, 0.25, 0.3616], ["O", "2b", 0.75, 0.25, 0.5], ["Se", "2c", 0.25, 0.25, 0.8279]], "relaxed_in": "r²SCAN", "starting_structure": "a guess, made by putting other elements into another crystal's structure, with its cell estimated from like compounds, by learned potentials and a fit to DFT's volumes"}, "values": {"unscreened_plasma_energy_of_free_electrons_eV": 0.87, "least_unscreened_plasma_energy_over_polarisations_eV": 0.69, "polarisation_of_plasmon_and_onset": "across c", "lowest_plasmon_eV": 15.57, "interband_onset_eV": null, "reflectance_percent": {"450 nm": 31, "550 nm": 25, "633 nm": 21, "650 nm": 20}, "permittivity_at_633_nm": {"ε1": 7.0, "ε2": 1.0}, "interband_ε2": {"0.5 eV": 15, "0.75 eV": 7.2, "1 eV": 4.0, "1.25 eV": 2.9, "1.5 eV": 2.2, "2 eV": 0.96, "3 eV": 6.1, "5 eV": 5.0}, "colour_CIELAB": {"L*": 56, "a*": -1, "b*": -9, "C*": 9}, "sunlight_absorbed_by_an_opaque_piece_percent": 76, "daylight_through_a_10_nm_film_percent": 76, "width_of_hyperbolic_range_eV": 0.0, "absorption_of_a_small_sphere_in_water_um2_per_um3": {"400 to 700 nm": 3.8, "700 to 1350 nm": 4.9}, "mean_interband_ε2_from_800_to_2500_nm": 5.3}, "ground_state": {"method": "r²SCAN", "program": "dft", "energy_above_hull_meV_per_atom": 0, "magnetic_order": "ferromagnetic"}, "notes_on_the_results": {"notes": ["The free electrons' plasma energy is 0.87 eV (0.9 across c and 0.7 along c). The plasmon is given for light polarised across c, where the crystal conducts best. That polarisation's ε₁ first rises through zero at 0.72 eV, but with an ε₂ of 8.5 that is too damped to count as a plasmon. The lowest zero that is sharp, or has little loss, is the plasmon at 15.57 eV.", "Up to 8 eV, the mean ε₂ of the transitions between bands has local peaks of 8.9 at 4.1 eV and 9.9 at 6.6 eV. For light polarised across c, the ε₂ of the transitions between bands is already over 1 at 0.3 eV, the lowest energy that is looked at, so no onset is given. A clear window, in which it stays under 1 just above the plasmon, is looked for only where the plasmon lies under 5 eV.", "Between 0.5 and 5 eV, a small sphere of it in water absorbs with its most prominent peak at 4.60 eV, where its cross-section for each volume is 37 μm² per μm³ and ε is 2.8 + 6.8i for the polarisation that absorbs most. The sphere's plasmon needs ε₁ near −3.5 and a small ε₂.", "From 0.3 eV, the lowest energy that is looked at, to 0.71 eV, ε₁ is negative for one polarisation and positive for another, and that is the widest of several such stretches. But to count as hyperbolic it has to be larger in size than ε₂ in both, and no such range is 0.05 eV wide. Within that stretch it comes nearest at 0.30 eV, where ε is −7.0 + 28i across c and 5.1 + 25i along c.", "The remaining notes are on the crystal's structure and ground state.", "Spin–orbit coupling takes the ground state's density of states at the Fermi level from 0.45 to 0.64 per eV per atom. So large a change may come from a sharp peak, and is then unreliable."]}, "run_times": {"this_property": ["r²SCAN single point with independent-particle optics (8 atoms, 648 k-points, 66 empty bands, k·p interpolation between the k-points, spin-polarised): 70 min on 4 vCPUs (Intel Xeon)."]}}